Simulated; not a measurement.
{"formula": "CaPu3Br8", "space_group": "R-3m", "property": "one free layer's structure and bands, and the energy to peel it off the crystal", "method": {"name": "r²SCAN+rVV10", "program": "dft", "known_error": "Layers with moments or a Hubbard U are all but untested against measurement, and in our tests of r²SCAN+rVV10 on others its exfoliation energies lay within the wide scatter of measurements for three crystals and 35% under the one measurement for a fourth, and of gapless layers only graphene has been compared, whose work function it put 0.3 eV too low."}, "notes": ["The layer's values leave out spin–orbit coupling.", "The free layer keeps the order of spins that it has within the crystal, and no other was tried.", "Without a Hubbard U, r²SCAN can turn an insulating oxide or halide with moments into a metal, so the real layer may have a gap.", "With f moments and little or no gap, the free layer can settle with other f orbitals filled than the crystal has, which isn't checked directly, and which probably made an exfoliation energy about 75% too large in one test.", "The shortest contact between the crystal's layers is Br–Br.", "The layer was relaxed with about 14 Å of vacuum between its images, keeping its symmetry, and wasn't tested for distortions or unstable vibrations. Its cell is converged to about 0.3% by its stress, with any steps made between relaxations in fixed cells.", "The space group and the ground state are the bulk crystal's, as are the sizes of the errors in the later notes, though their warnings about the method hold for the layer too.", "The remaining notes are on the crystal's structure and ground state.", "A partly filled 5f shell has several states in r²SCAN, and a calculation can end in one that is up to 0.1 eV per atom above the lowest, with another gap and another ranking of the magnetic orders. In our tests, r²SCAN's volumes for metals with moments on plutonium ran from 6% too small to 10% too large. In our tests, r²SCAN put plutonium's dihalides, Pu₂Cl₅ and Pu₂Br₅ 50 to 150 meV per atom below mixtures of the metal and the trihalide. That is doubtful, since a study of the phase diagram of Pu and PuCl₃ found no lower chloride (Los Alamos report LADC-5728).", "The ground state's moments on plutonium are the spins alone, without the orbital moments that spin–orbit coupling brings. The real moments on plutonium, and their order, may be quite different, and in many such metals they vanish.", "DFT can miss strong correlation in the 5f bands of plutonium, so the real states at the Fermi level may be quite different.", "Without a U, r²SCAN+rVV10 can turn an insulating oxide or halide with moments into a metal.", "r²SCAN+rVV10 can give a metal moments that are too large, or that the real one lacks, and can choose the wrong order."], "caution": "The crystal's structure or ground state is in some doubt; see the notes after the results.", "values": {"exfoliation_energy_meV_per_Å2": 11.5, "exfoliation_energy_meV_per_atom": 62, "layer_band_gap_eV": 0.0, "layer_gap_of_one_spin_eV": 5.66, "layer_work_function_eV": 3.23, "layer_magnetic_order": "ferromagnetic", "layer_net_moment_μB_per_formula_unit": 18.0, "layer_thickness_between_outermost_nuclei_Å": 3.36, "layer_strain_when_freed_percent": -1.1, "layer_spacing_in_the_crystal_Å": 6.16, "shortest_contact_between_layers_Å": 3.83}, "structure": {"free_layer": {"layer_group_in_its_standard_setting": "p-3m1", "cell": {"a": 8.586, "b": 8.586, "gamma": 120.0}, "columns": ["element", "x", "y", "height_Å", "moment_within_its_sphere_μB"], "atoms": [["Ca", 0.0, 0.0, 0.0, 0.03], ["Pu", 0.0, 0.5, 0.0, 5.48], ["Pu", 0.5, 0.0, 0.0, 5.48], ["Pu", 0.5, 0.5, 0.0, 5.48], ["Br", 0.6667, 0.3333, -1.678, -0.02], ["Br", 0.1608, 0.3215, -1.621, -0.02], ["Br", 0.1608, 0.8393, -1.621, -0.02], ["Br", 0.6785, 0.8393, -1.621, -0.02], ["Br", 0.3215, 0.1608, 1.621, -0.02], ["Br", 0.8393, 0.1608, 1.621, -0.02], ["Br", 0.8393, 0.6785, 1.621, -0.02], ["Br", 0.3333, 0.6667, 1.678, -0.02]], "relaxed_in": "r²SCAN+rVV10"}, "bulk_crystal": {"cell": {"a": 8.686, "c": 18.488}, "sites": [["Ca", "3a", 0, 0, 0], ["Pu", "9e", 0.5, 0, 0], ["Br", "6c", 0, 0, 0.2461], ["Br", "18h", 0.1611, 0.8389, 0.0858]], "relaxed_in": "r²SCAN+rVV10", "starting_structure": "a calculated one from the Alexandria database"}}, "ground_state": {"method": "r²SCAN+rVV10", "program": "dft", "energy_above_hull_meV_per_atom": 44, "magnetic_order": "ferromagnetic", "kind_of_order_is_decided_in_this_method": false}, "notes_on_the_results": {"notes": ["The layer's bands touch or nearly do, so in this method any gap is under 0.05 eV.", "Those are one spin's bands, and the other spin has a gap.", "The remaining notes are on the crystal's structure and ground state.", "The magnetic order is undecided, since the lowest states are too close to rank with confidence."]}, "run_times": {"this_property": ["r²SCAN+rVV10 single point, 10 runs (12 atoms, spin-polarised): from 75 s (49 k-points, cell with vacuum) to 14 min (539 k-points) on 16 vCPUs (Intel Xeon), summing to 73 min.", "r²SCAN+rVV10 relaxation in a fixed cell, 3 runs (12 atoms, 49 k-points, spin-polarised, cell with vacuum, 4 steps): 94 s to 3.8 min each on 16 vCPUs, summing to 7.8 min.", "r²SCAN+rVV10 single point with band energies, 2 runs (12 atoms, 49 k-points, spin-polarised, cell with vacuum): 1.7 min (bands at 13 k-points) and 2.2 min (bands at 51 k-points) on 16 vCPUs (Intel Xeon).", "Together these used 23 vCPU-hours."]}}